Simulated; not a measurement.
{"property": "adsorption energy beyond DFT", "adsorbate": "SiH2Cl2", "adsorbate_name": "dichlorosilane", "adsorbate_formula": "H2Cl2Si", "surface": "TiN(111), with a full layer of NH in the places of the next N", "series": ["Adsorption of the chlorosilanes on TiN(111), with a full layer of NH in the places of the next N, changing the number of Cl", "Adsorption of the disubstituted silanes, SiH2X2, on TiN(111), with a full layer of NH in the places of the next N, changing the group X", "Adsorption of SiH2Cl2 on NHx-ended nitrides, changing the nitride", "Adsorption of SiH2Cl2 on TiN(111), changing how the surface is ended"], "definition": "The energy of the slab with one adsorbate, less those of the relaxed clean slab and the free adsorbate, so that a negative one means binding. It has no zero-point, thermal or spin–orbit term.", "slab": "The slab was cut from the bulk crystal, with 7 atomic layers, of which 4 are Ti. The lowest 3 are held at the bulk's places. A held layer of O covers its back. Its cell has 48 Ti, 48 N, 12 H and 12 O, and one adsorbate on one side, which is 1.08 per nm².", "structures": "A value beyond DFT is from single points on r²SCAN+rVV10's lattice and structures, and not at its own minimum. The structure with the adsorbate is the lowest found in which it stays whole, from poses that learned potentials proposed. No atom of it is within bonding distance of the surface, and it has no ordinary hydrogen bond.", "methods": {"RPA": "Exact exchange and the RPA's correlation on PBEsol's orbitals, with PAW, cutoffs of 570 eV for the orbitals and 200 eV for the response, and the DFT code's own corrections for that cutoff and for the mesh. It takes the whole slab, without spin, in a cell 28 Å high, with a shifted 2×2 mesh, and the free adsorbate in a box. The slab has Fermi–Dirac smearing of 0.1 eV.", "the functionals": "Plane-wave PAW DFT, with a dipole correction and Gaussian smearing of 0.2 eV, extrapolated to none. r²SCAN+rVV10 relaxed the slabs at a cutoff of 570 eV with a shifted 2×2 mesh, and their energies are single points with a shifted 3×3 mesh. rev-vdW-DF2 and vdW-DF2 each relaxed the lowest structure and its references again, with no search of its own (so a looser form may be lower in it) and with the slab scaled to its own lattice, at 510 eV (570 for vdW-DF2). The free adsorbate is in a box, at Γ with 0.01 eV of smearing. The DFT code's cutoffs are the middle of a smooth edge, and its single points have its search for lower electronic states. The slab's runs have no spin."}, "known_errors": {"beyond DFT": "This sort of face and adsorbate is unchecked against measurements. In tests of convergence alone, a finer mesh or a higher response cutoff moved the RPA by 0.01 eV (1%) on average.", "the functionals": "This sort of face wasn't checked against measurements. On others r²SCAN+rVV10 mostly bound small adsorbates too strongly, with mean errors of 23% for atoms, radicals and CO on bare metals, 31% for other molecules there and 41% on bare conducting compounds. Against the RPA on its own structures, on Cu, Ru, Mo and TiN, r²SCAN+rVV10 bound molecules more strongly by 0.42 eV on average (44%, in 38 cases), and atoms and radicals by 0.45 eV (12%, in 17). rev-vdW-DF2 did so by 21% and 13%. In 70 random cases, two searches that were at least as thorough as this one differed by over 0.05 eV in five (by up to 1.2 eV, or about 50%), and in a sixth only one of them found a minimum with the molecule whole. So a lower structure is missed in a few per cent or more. In 25 cases, 1.3 to 2 times the area moved the energy by 0.02 eV on average (1%), and 0.19 at most. On ten metallic faces two more held layers moved CO's and O's energies by 0.06 eV on average (2%), and by 0.13 at most."}, "notes": ["The full, ordered layer is an idealised ending."], "adsorption_energy_eV": {"RPA": -0.28, "r²SCAN+rVV10": -0.35, "rev-vdW-DF2": -0.31, "vdW-DF2": -0.34}, "agreement": "All the methods agree on the sign.", "structure": {"about": "In Å, from the slab's nearest atom, with z along the outward normal.", "cell_ang": [[10.347, 0.0, 0.0], [-5.174, 8.961, 0.0], [0.0, 0.0, 31.0]], "adsorbate": ["Si 0.38 -1.54 2.61", "H -0.15 -1.57 3.99", "H -0.68 -1.57 1.59", "Cl 1.58 -3.17 2.36", "Cl 1.46 0.17 2.38"], "nearest_atoms_of_the_slab": ["H 0.00 0.00 0.00", "H 0.01 -3.16 0.00", "H -2.63 -1.58 0.01", "H 2.57 1.40 0.00", "H 2.57 -4.56 0.00", "H 2.61 -1.58 0.01", "N -0.01 -3.07 -1.01", "N -0.01 -0.07 -1.01", "N -2.60 -1.57 -1.01", "N 2.58 -4.56 -1.01", "N 2.58 1.42 -1.01", "N 2.58 -1.57 -1.00", "H -2.60 1.41 0.01", "H 0.00 2.90 0.01", "H -2.60 -4.57 0.01"]}, "run_times": ["the RPA on PBEsol's orbitals, in the DFT code, 2 runs (120 to 125 atoms): 220 to 221 s each on one H200.", "the RPA on PBEsol's orbitals, for the free adsorbate, in the DFT code (5 atoms): 23 s on one H200."]}